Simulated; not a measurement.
{"formula": "CaMgTi2O6", "space_group": "C2/c", "property": "relaxed structure and formation energy", "method": {"name": "r²SCAN", "program": "dft", "known_error": "On oxides and halides in our tests, it missed measured formation enthalpies by 0.07 eV per atom and volumes by 1% on average. Its competing phases and elements may have used any of our builds. Put on one zero, their energies agreed within 0.13 meV per atom in nine of ten, but about one magnetic run in fifty ended in another state."}, "notes": ["A learned potential took the relaxation's first steps, and DFT finished it. No distortion of lower symmetry was looked for, except any that an order of spins or orbitals brings, so the crystal may be unstable against one.", "The hull is built from a list of measured and predicted phases of these elements, in the same method. Most of those were relaxed by a learned potential and then loosely by DFT, which in a few left the potential's cell as it was.", "In our tests the cohesive energies of 22 transition metals missed by 0.4 eV per atom on average, and a compound carries its elements' errors in proportion.", "A label such as O1 counts that element's sites, in the structure's order.", "The formation energy is relative to fcc Ca, hcp Mg, ω-Ti (lower in r²SCAN than its usual form) and O₂ molecules.", "Our list of phases has no other structure of this formula, so none was compared.", "In a wide-gap oxide of Ti, V, Nb, Ta, Mo or W, the gap in r²SCAN is typically 0 to 15% below the measured edge of absorption, by our tests."], "structure": {"cell": {"a": 9.276, "b": 10.611, "c": 6.157, "beta": 114.93}, "sites": [["Ca", "4e", 0, 0.103, 0.25], ["Mg", "4e", 0, 0.8011, 0.25], ["Ti", "8f", 0.1515, 0.4192, 0.1875], ["O", "8f", 0.1039, 0.2624, 0.0785], ["O", "8f", 0.1171, 0.4524, 0.4616], ["O", "8f", 0.1324, 0.0757, 0.6753]], "relaxed_in": "r²SCAN", "before_relaxation": {"source": "a calculated one from the Alexandria database", "space_group": "C2/c", "cell": {"a": 9.416, "b": 10.714, "c": 6.206, "beta": 114.82}, "sites": [["Ca", "4e", 0, 0.1031, 0.25], ["Mg", "4e", 0, 0.8004, 0.25], ["Ti", "8f", 0.1529, 0.4193, 0.1885], ["O", "8f", 0.1027, 0.2629, 0.0788], ["O", "8f", 0.1182, 0.4542, 0.4609], ["O", "8f", 0.1322, 0.0766, 0.6751]]}}, "values": {"formation_energy_eV_per_atom": -3.253, "energy_above_hull_meV_per_atom": 91, "cohesive_energy_eV_per_atom": 6.27, "band_gap_eV": 4.17, "gap_is_direct": false, "least_direct_gap_eV": 4.23, "density_g_per_cm3": 3.1, "volume_Å3_per_atom": 13.74, "magnetic_order": "none", "dimensions_of_bonding": 3, "is_polar": false, "nearest_neighbours_Å": {"Ti–O": 1.78, "Mg–O": 1.96, "Ca–O": 2.4}, "neighbours": {"Ca": "6 O (4 at 2.40 and 2 at 2.41 Å)", "Mg": "4 O (2 at 1.96 and 2 at 1.98 Å) [MgO₄, with angles of 94, 97, 113 and 140°]", "Ti": "5 O (4 at 1.78 to 1.88 and 1 at 2.29 Å) [distorted TiO₅ trigonal bipyramid]", "O1": "1 Ti at 1.78 Å, 1 Mg at 1.96 Å and 1 Ca at 2.40 Å", "O2": "3 Ti (2 at 1.88 and 1 at 2.29 Å, the nearest two 140° apart)", "O3": "1 Ti at 1.82 Å, 1 Mg at 1.98 Å and 2 Ca at 2.40 and 2.41 Å"}, "shortest_distances_of_other_pairs_Å": {"Ca–Mg": 3.2, "Ti–Ti": 3.21, "Mg–Ti": 3.33, "Ca–Ti": 3.61, "Ca–Ca": 3.78}, "lowest_mixture_of_other_formulas": [{"formula": "CaTiO3", "space_group": "Pnma", "share_of_atoms": 0.5, "formation_energy_eV_per_atom": -3.447, "structure_is_from": "the Materials Project"}, {"formula": "MgTiO3", "space_group": "R-3", "share_of_atoms": 0.5, "formation_energy_eV_per_atom": -3.241, "structure_is_from": "the Materials Project"}], "energy_above_that_mixture_meV_per_atom": 91}, "notes_on_the_results": {"notes": ["Through its 6 O, Ca shares edges with 2 Ca and 3 Mg, and corners with 6 Ti. Through its 4 O, Mg shares edges with 3 Ca, and corners with 4 Ti. Through its 5 O, Ti shares edges with 2 Ti, and corners with 3 Ca, 2 Mg and 2 Ti (Ti–O–Ti 140°).", "No moments survive from a start with parallel spins.", "The band gap is indirect, from a point near k = (0.38, 0, −0.14) to a point near k = (0, 0, 0.18). The least direct gap lies at a point near k = (0.11, 0, 0.14). Here k is in the reciprocal axes of the conventional cell."]}, "run_times": {"relaxation_and_ground_state": ["The learned potential PET-MAD, first guess at the structure, which DFT may not use (20 atoms): 23 s on 4 vCPUs (AMD EPYC).", "r²SCAN single point (20 atoms, 36 k-points, spin-polarised): 26 s on 4 vCPUs (AMD EPYC).", "r²SCAN single point (20 atoms, 144 k-points): 10 s on 16 vCPUs (AMD EPYC).", "r²SCAN relaxation (20 atoms, 36 k-points, 5 steps): 10 s on 16 vCPUs (AMD EPYC).", "r²SCAN single point with band energies, 2 runs (20 atoms, 36 k-points): 9 s (bands at 62 k-points) and 12 s (bands at 66 k-points) on 16 vCPUs (AMD EPYC).", "r²SCAN single point with band energies (20 atoms, 36 k-points, bands at 11 k-points): 12 s on 4 vCPUs (AMD EPYC).", "Together these used 15 vCPU-minutes."]}}